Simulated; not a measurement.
{"formula": "Y2Ag2Al3", "space_group": "Cmcm", "property": "electric field gradients and quadrupole couplings", "method": {"name": "r²SCAN", "program": "dft", "known_error": "In our tests on 74 crystals, 83 quadrupole couplings of various elements lay typically 10% from the measured ones, and within 25% four times in five, though small ones can be far off."}, "notes": ["The gradients are for atoms at rest. Vzz is the tensor's principal value of largest size. A coupling is the size of eQVzz/h, for the isotope's tabulated quadrupole moment Q (Stone, IAEA, INDC(NDS)-0833, 2021). A site's number counts its element's sites in the structure's order."], "caution": "Some of these results are doubtful; see the notes after them.", "values": {"sites": {"Y1": {"Vzz_1e21_V_per_m2": -2.03, "asymmetry": 0.58}, "Y2": {"Vzz_1e21_V_per_m2": 4.26, "asymmetry": 0.08}, "Ag": {"Vzz_1e21_V_per_m2": -6.29, "asymmetry": 0.12}, "Al1": {"Vzz_1e21_V_per_m2": -1.71, "asymmetry": 0.19, "Vzz_axis": "along a", "isotope": "27Al", "quadrupole_coupling_size_MHz": 6.06, "highest_NQR_line_MHz": 1.8}, "Al2": {"Vzz_1e21_V_per_m2": -1.02, "asymmetry": 0.34, "Vzz_axis": "at 20° to its shortest bond (to Al)", "isotope": "27Al", "quadrupole_coupling_size_MHz": 3.63, "highest_NQR_line_MHz": 1.06}}}, "structure": {"cell": {"a": 4.328, "b": 18.819, "c": 7.299}, "sites": [["Y", "4c", 0, 0.0506, 0.25], ["Y", "4c", 0, 0.8436, 0.25], ["Ag", "8f", 0, 0.3098, 0.5545], ["Al", "4c", 0, 0.2238, 0.25], ["Al", "8f", 0, 0.4397, 0.0743]], "relaxed_in": "r²SCAN", "starting_structure": "a calculated one from the Alexandria database"}, "ground_state": {"method": "r²SCAN", "program": "dft", "energy_above_hull_meV_per_atom": 90, "magnetic_order": "none"}, "notes_on_the_results": {"notes": ["By Löwdin's projections, Al1's p orbital along the axis of Vzz holds 0.98 electrons, and the two across it 0.87 each on average; Al2's p orbital along the axis of Vzz holds 0.81 electrons, and the two across it 0.88 each on average. These counts move charge from anions to cations, so they compare only between sites with like neighbours, and to about 0.03 electron. In our tests an imbalance of under 0.2 electron followed the gradient poorly.", "At Y1, Y2 and Ag, a coarser mesh of k-points may change the gradient by up to a quarter, or by 0.04 × 10²¹ V/m² where it is small."]}, "run_times": {"this_property": ["r²SCAN single point with electric field gradients, 2 runs (14 atoms): 14 s (360 k-points) and 22 s (756 k-points) on 16 vCPUs (Intel Xeon).", "r²SCAN single point (14 atoms, 360 k-points): 24 s on 16 vCPUs (Intel Xeon).", "Together these used 16 vCPU-minutes."]}}